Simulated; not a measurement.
{"formula": "Cs2InW3O12", "space_group": "R-3m", "property": "relaxed structure and formation energy", "method": {"name": "r²SCAN", "program": "dft", "known_error": "On oxides and halides in our tests, it missed measured formation enthalpies by 0.07 eV per atom and volumes by 1% on average. Its competing phases and elements may have used any of our builds. Put on one zero, their energies agreed within 0.13 meV per atom in nine of ten, but about one magnetic run in fifty ended in another state."}, "notes": ["A learned potential took the relaxation's first steps, and DFT finished it. No distortion of lower symmetry was looked for, except any that an order of spins or orbitals brings, so the crystal may be unstable against one.", "The values with spin–orbit coupling rest on a further run, with no atom moved and the spins started along c. All the others leave it out.", "The hull is built from a list of measured and predicted phases of these elements, in the same method. Most of those were relaxed by a learned potential and then loosely by DFT, which in a few left the potential's cell as it was.", "In our tests the cohesive energies of 22 transition metals missed by 0.4 eV per atom on average, and a compound carries its elements' errors in proportion.", "The states at the Fermi level are averaged over about 0.1 eV.", "A label such as O1 counts that element's sites, in the structure's order.", "The formation energy is relative to bcc Cs, tetragonal In, bcc W and O₂ molecules.", "Our list of phases has no other structure of this formula, so none was compared.", "Without a U, r²SCAN can turn an insulating oxide or halide with moments into a metal.", "r²SCAN can give a metal moments that are too large, or that the real one lacks, and can choose the wrong order."], "caution": "Some of these results are doubtful; see the notes after them.", "values": {"formation_energy_eV_per_atom": -2.169, "energy_above_hull_meV_per_atom": 91, "cohesive_energy_eV_per_atom": 5.6, "band_gap_eV": 0.0, "states_at_fermi_level_per_eV_per_atom": 0.47, "unenhanced_sommerfeld_coefficient_mJ_per_K2_per_mol_of_atoms": 1.1, "density_g_per_cm3": 6.51, "volume_Å3_per_atom": 15.92, "magnetic_order": "ferromagnetic", "kind_of_order_is_decided_in_this_method": false, "net_moment_μB_per_formula_unit": 1.0, "formation_energy_with_spin_orbit_eV_per_atom": -2.159, "band_gap_with_spin_orbit_eV": 0.0, "states_at_fermi_level_with_spin_orbit_per_eV_per_atom": 0.47, "dimensions_of_bonding": 3, "is_polar": false, "nearest_neighbours_Å": {"W–O": 1.87, "In–O": 2.14, "Cs–O": 3.19}, "neighbours": {"Cs": "15 O at 3.19 to 3.73 Å [3 more O at 3.87 Å]", "In": "6 O at 2.14 Å [InO₆ octahedron]", "W": "6 O (2 at 1.87 and 4 at 1.93 Å) [WO₆ octahedron]", "O1": "2 W at 1.93 Å (146° apart) and 2 Cs at 3.37 and 3.72 Å", "O2": "1 W at 1.87 Å, 1 In at 2.14 Å (W–O–In 136°) and 3 Cs (1 at 3.19 and 2 at 3.73 Å)"}, "shortest_distances_of_other_pairs_Å": {"W–W": 3.68, "In–W": 3.72}, "lowest_mixture_of_other_formulas": [{"formula": "Cs6W11O36", "space_group": "R-3c", "share_of_atoms": 0.736, "formation_energy_eV_per_atom": -2.405}, {"formula": "In2O3", "space_group": "Ia-3", "share_of_atoms": 0.139, "formation_energy_eV_per_atom": -1.851, "structure_is_from": "the Materials Project"}, {"formula": "Cs2WO4", "space_group": "Pnma", "share_of_atoms": 0.097, "formation_energy_eV_per_atom": -2.377, "structure_is_from": "the Materials Project"}, {"formula": "O2", "space_group": "C2/m", "share_of_atoms": 0.028, "formation_energy_eV_per_atom": -0.028, "structure_is_from": "the Materials Project"}], "energy_above_that_mixture_meV_per_atom": 91}, "structure": {"cell": {"a": 7.363, "c": 18.313}, "sites": [["Cs", "6c", 0, 0, 0.3748], ["In", "3a", 0, 0, 0], ["W", "9d", 0.5, 0, 0.5], ["O", "18h", 0.1222, 0.8778, 0.1815], ["O", "18h", 0.1377, 0.8623, 0.9332]], "relaxed_in": "r²SCAN", "before_relaxation": {"source": "a calculated one from the Alexandria database", "space_group": "R-3m", "cell": {"a": 7.49, "c": 18.598}, "sites": [["Cs", "6c", 0, 0, 0.3732], ["In", "3a", 0, 0, 0], ["W", "9d", 0.5, 0, 0.5], ["O", "18h", 0.1229, 0.8771, 0.1817], ["O", "18h", 0.1379, 0.8621, 0.9336]]}}, "notes_on_the_results": {"notes": ["Through its 6 O, In shares corners with 6 W. Through its 6 O, W shares corners with 2 In and 4 W (W–O–W 146°). That count leaves out Cs.", "The magnetic order is undecided, since the lowest states are too close to rank with confidence.", "Its Fermi level lies about 0.1 eV below a gap of about 2.7 eV, with 1 hole between them for every 18 atoms."]}, "run_times": {"relaxation_and_ground_state": ["The learned potential PET-MAD, first guess at the structure, which DFT may not use (18 atoms): 23 s on 4 vCPUs (Intel Xeon).", "r²SCAN single point, 3 runs (18 atoms): from 18 s (98 k-points, light settings) to 19 s (3×3×3 k-mesh, spin-polarised) on 4 vCPUs (Intel Xeon), summing to 55 s.", "r²SCAN single point, 8 runs: from 8 s (18 atoms, 7×7×7 k-mesh, spin-polarised) to 34 s (36 atoms, 49 k-points, spin-polarised, light settings) on 16 vCPUs, summing to 2.3 min.", "r²SCAN relaxation (18 atoms, 5×5×5 k-mesh, spin-polarised, 5 steps): 19 s on 16 vCPUs (Intel Xeon).", "r²SCAN single point with band energies, 3 runs (18 atoms, 7×7×7 k-mesh, spin-polarised): from 8 s (bands at 30 k-points) to 44 s (bands at 101 k-points) on 16 vCPUs, summing to 61 s.", "r²SCAN single point with density of states (18 atoms, 4×4×4 k-mesh, 8×8×8 k-mesh for the density of states, spin-polarised): 14 s on 16 vCPUs (Intel Xeon).", "r²SCAN+SOC single point with density of states (18 atoms, 4×4×4 k-mesh, 8×8×8 k-mesh for the density of states): 20 s on 16 vCPUs (AMD EPYC).", "Together these used 72 vCPU-minutes."]}}